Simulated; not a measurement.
{"formula": "Cs2MnBr2Cl4", "space_group": "I4/mmm", "property": "orbital make-up of the electronic states", "method": {"name": "r²SCAN+U+rVV10 (U = 1.7 eV on Mn), with Löwdin's projections of the states", "program": "our DFT code", "known_error": "In our tests on eleven compounds of Cr to Ni, VASP's U, which acts on other orbitals than our DFT code's, gave the d states 1 to 9 points more of the valence edge, in one made the lowest empty state another band's, and moved the d states' centre up by up to 0.4 eV and the anion's p down by up to 0.6 in the five where those were compared, while another choice of orbitals often changes a share by 10 to 60% of itself."}, "notes": ["Our DFT code projects the states on free atoms' orbitals, made orthogonal by Löwdin's method, and our own script averages over energy, so counts and shares are approximate.", "A shell's centre is the mean energy of the middle 80% of its filled states, over all its element's atoms, and its marks are the means around their 10% and 90% points. Its count includes its share of the bonds, so a formally empty shell has one too.", "Energies are from the valence-band top, and states are counted down to −12 eV, or −17 for Cs 5p, Br 4p and Cl 3p. A shell may have gaps between its marks, so its centre is a mean and needn't be a level. Weight in a distant band can pull a mark far out, and the centre too.", "The U lowers the filled states of the shell that it acts on and raises the empty ones, so these figures depend on its size.", "The shares of the highest filled and the lowest empty state are means over any states that are degenerate with them. Those within 0.3 eV can differ, since a flatter band nearby can outweigh that state.", "The rest of the states lies in shells that aren't named, such as most elements' outer s, or in no orbital, as between the atoms. Most metals' empty p shells aren't projected on, so their neighbours' counts and shares take in part of that weight.", "The empty d shell of Cs isn't projected on, so the other atoms' shares take in part of that weight.", "These states are calculated without spin–orbit coupling, which would split Br 4p and Cs 5p.", "The remaining notes are on the crystal's structure and ground state.", "In our tests on five chlorides and bromides, the gap in r²SCAN with a U was up to 1.5 eV too narrow.", "r²SCAN+U+rVV10 can choose the wrong magnetic order, or give one to a crystal that really has none."], "values": {"filled_shells": {"Cs 5p": {"electrons_per_atom": 6.0, "centre_eV": -6.16, "lower_mark_eV": -6.3, "upper_mark_eV": -5.6}, "Mn 3d": {"electrons_per_atom": 5.1, "centre_eV": -4.01, "lower_mark_eV": -4.7, "upper_mark_eV": -2.0}, "Br 4p": {"electrons_per_atom": 5.4, "centre_eV": -1.17, "lower_mark_eV": -3.2, "upper_mark_eV": -0.3}, "Cl 3p": {"electrons_per_atom": 5.5, "centre_eV": -1.87, "lower_mark_eV": -3.7, "upper_mark_eV": -0.6}}, "shares_within_0.3_eV_of_the_valence_band_top_percent": {"Br 4p": 65, "Cl 3p": 34, "the rest": 1}, "shares_within_0.3_eV_of_the_conduction_band_bottom_percent": {"Cl 3p": 35, "Mn 3d": 31, "Br 4p": 31, "the rest": 2}, "shares_of_the_highest_filled_state_percent": {"Br 4p": 65, "Cl 3p": 34}, "shares_of_the_lowest_empty_state_percent": {"Br 4p": 49, "Mn 3d": 31, "Cl 3p": 18, "the rest": 2}}, "structure": {"cell": {"a": 7.393, "c": 9.857}, "sites": [["Cs", "4d", 0, 0.5, 0.25], ["Mn", "2a", 0, 0, 0], ["Br", "4e", 0, 0, 0.2524], ["Cl", "8h", 0.2198, 0.2198, 0]], "relaxed_in": "r²SCAN+U+rVV10 (U = 1.7 eV on Mn)", "starting_structure": "a calculated one, made by putting other elements into a structure from the Materials Project or the Crystallography Open Database and relaxing it with the learned potential PET-OMat"}, "ground_state": {"method": "r²SCAN+U+rVV10", "program": "our DFT code", "energy_above_hull_meV_per_atom": 41, "magnetic_order": "antiferromagnetic"}, "notes_on_the_results": {"notes": ["The highest energy at which Cs 5p holds most of the states is −5.99 eV, and the next band begins 1.25 eV above that."]}, "run_times": {"this_property": ["Our DFT code, r²SCAN+U+rVV10 single point with density of states (18 atoms, 48 k-points, 384-point k-mesh for the density of states, spin-polarised): 70 s on 16 vCPUs (Intel Xeon)."]}}